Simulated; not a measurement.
{"material": "amorphous SiO₂/largely crystalline HfO₂ with an oxide layer of 75% Po and 25% Ga", "family": "dipole layers between amorphous silica and largely crystalline hafnia", "design": {"dopant": "Po", "codopant": "Ga", "share": 25}, "added_cations_1e14_per_cm2": {"Ga": 1.81, "Po": 5.44}, "method": "Learned potentials made this structure. NEP89 quenched the two films, and PET-MAD relaxed them, and then, with every mass set to 25 u, melted the middle of the stack at 5000 K, held it at 3200 K for 4.5 ps, cooled it to 1400 K in 9 ps and then to 100 K, and relaxed it. r²SCAN at 500 eV (PAW, Γ point, dipole correction) then relaxed it for up to 12 steps, towards 0.12 eV/Å. Atoms tagged 0 stayed where the potentials put them, and those tagged 2 moved as one body. The undoped stacks' and crystalline oxides' values were calculated beforehand in the DFT code, with the same PAW files. A threshold shift is the vacuum step of a blank, which is the same stack with a layer of HfO₂, less this stack's.", "check_against_measurements": "This method missed its check: for six elements, differences between mean shifts were 0.32 V off, where 0.25 was allowed and predicting no change gives 0.44. That supports a large change's direction, and not its size. The other quantities are unchecked. No measured shift was compared for Ga. No measured shift was compared for Po.", "limits": "There is no silicon channel, gate metal or fixed charge, and the layer was put at the interface by hand. The potentials have no explicit long-range electrostatics. PET-MAD's energies favour large dipoles more than r²SCAN's do, so it probably exaggerates differences between layers. The slab's free faces can set its gap. The melt's height is fixed by an assumed volume for each oxide, which the added thickness mostly repeats.", "note": "This is one small glass. Its step scatters from glass to glass by 0.6 to 1.2 V, depending on the layer, so only the mean of many is a prediction. A state's shares are as the DFT code divides it among the atoms, and another division would give other shares.", "zero_of_the_shifts": "The blank only adds HfO₂ to HfO₂, which should shift nothing, yet its vacuum step lies 0.26 ± 0.05 V from that of the stack with no layer, for an unknown cause. So the zero of these shifts is unsure by about that much, and those from the blank were mostly more negative than the measured ones.", "threshold_shift_of_all_cells_V": {"mean": -0.705, "standard_error": 0.066, "cells": 123, "mean_from_the_stack_with_no_layer": -0.446}, "r2SCAN": {"vacuum_step_hafnia_less_silica_eV": -1.05, "slab_gap_eV": 2.272, "highest_filled_state_shares": {"O": 0.96, "Si": 0.0, "Hf": 0.04, "Po": 0.0, "Ga": 0.0}, "lowest_empty_state_shares": {"O": 0.46, "Si": 0.02, "Hf": 0.02, "Po": 0.49, "Ga": 0.0}, "threshold_shift_V": 0.302, "largest_force_left_eV_per_angstrom": 0.08, "dopants": {"Ga": {"effective_coordination_number": 4.17, "oxygen_bond_angstrom": 1.871, "share_of_its_oxygens_on_Si": 0.33, "share_of_its_oxygens_on_Hf": 0.67}, "Po": {"effective_coordination_number": 3.72, "oxygen_bond_angstrom": 2.083, "share_of_its_oxygens_on_Si": 0.09, "share_of_its_oxygens_on_Hf": 0.82}}, "Si_O_Si_bridges": 45, "oxygens_on_one_Si": 6, "O_O_bonds": 0}, "structure_from_the_learned_potentials": {"cell_angstrom": [10.5, 10.5, 29.0], "elements": "O Si Si O Si Si O O O O O O O O Si Si O Si O O Si O Si O O O O O O O O O Si Si Si Si O Si O O O O O O O O O Si Si Si O O Si O Si Si Si O O Si O Si O O O O O O O O Si O O O O Hf O Hf Hf O O Hf O O Hf O O O O O O O O O Hf O O O O Hf Hf O Hf Hf Hf O O Hf O Hf O O Hf Hf Hf O Hf O Hf Hf O Hf O O O O O O O O O O O O Hf O O Hf O O Hf Hf O O O O Po Ga O Ga Po O O O Po Po O O O O Po Po O O O O O", "tags": "00111101010010011110101010000111100000111001111110000100010111100000100121211221211121122222111212121221122221222221121211111112212111122221121211111111111111111111111", "positions_angstrom": [[3.792, 8.636, 7.577], [7.759, 6.128, 5.844], [9.844, 1.164, 9.35], [5.595, 9.114, 12.375], [0.085, 8.687, 8.875], [2.058, 9.564, 10.981], [2.529, 9.743, 5.648], [3.841, 5.266, 9.715], [0.84, 8.974, 7.451], [9.681, 7.347, 8.922], [9.82, 1.981, 7.98], [0.315, 0.647, 5.96], [1.126, 8.562, 10.118], [5.934, 2.507, 5.554], [5.158, 8.145, 8.318], [7.628, 0.381, 11.051], [7.76, 4.029, 12.006], [3.175, 1.173, 9.002], [3.105, 2.486, 9.961], [5.305, 6.587, 7.936], [0.732, 1.509, 11.92], [7.894, 6.068, 7.455], [4.724, 5.274, 11.063], [7.062, 10.428, 5.508], [6.548, 3.0, 9.708], [6.581, 5.103, 5.396], [7.075, 1.338, 7.706], [5.059, 8.904, 5.271], [7.426, 7.683, 5.435], [5.022, 8.325, 9.912], [3.09, 8.661, 11.841], [6.298, 0.424, 10.119], [7.379, 4.236, 10.454], [0.003, 4.905, 5.983], [1.467, 10.311, 6.733], [2.9, 5.617, 5.777], [6.392, 8.9, 7.576], [5.436, 4.038, 5.861], [4.247, 3.959, 11.871], [4.592, 6.638, 11.928], [7.239, 1.125, 12.535], [0.161, 3.307, 5.83], [8.515, 2.015, 5.657], [6.234, 5.382, 10.509], [1.187, 10.433, 12.038], [8.58, 1.44, 10.308], [0.551, 1.664, 10.299], [8.497, 1.685, 13.614], [6.111, 1.603, 8.971], [7.073, 1.446, 6.087], [10.377, 5.223, 7.582], [4.625, 1.343, 8.285], [3.629, 8.592, 5.941], [8.636, 4.859, 9.601], [6.535, 8.962, 5.937], [9.963, 1.967, 6.36], [4.356, 5.309, 8.201], [1.989, 8.512, 17.292], [9.2, 5.596, 5.262], [3.389, 2.611, 11.567], [3.0, 10.404, 9.986], [4.594, 8.18, 11.463], [9.761, 10.068, 9.084], [1.372, 5.433, 5.309], [4.016, 4.548, 5.19], [2.956, 5.472, 7.403], [5.168, 4.098, 7.477], [2.117, 0.875, 7.806], [9.88, 1.795, 12.76], [3.246, 7.139, 5.369], [9.157, 5.873, 8.435], [4.289, 1.378, 12.053], [4.286, 7.34, 23.81], [9.116, 3.617, 17.819], [0.788, 10.154, 23.765], [5.985, 9.725, 19.227], [9.356, 8.576, 17.909], [0.788, 3.534, 22.275], [4.288, 8.786, 22.288], [2.856, 5.39, 13.707], [6.04, 4.949, 21.793], [10.164, 4.888, 16.067], [2.789, 3.921, 18.019], [8.006, 2.948, 14.446], [4.287, 3.533, 22.277], [1.008, 4.839, 11.456], [4.498, 6.07, 19.122], [6.039, 10.199, 21.803], [0.787, 4.9, 23.75], [7.785, 10.153, 23.764], [7.79, 4.901, 23.75], [2.538, 4.948, 21.794], [7.708, 3.653, 20.165], [5.771, 5.137, 14.403], [3.911, 7.794, 18.181], [7.785, 2.096, 23.806], [10.114, 6.212, 17.811], [7.785, 7.34, 23.809], [6.123, 3.722, 18.134], [6.036, 6.196, 23.38], [6.052, 4.993, 19.682], [4.285, 2.094, 23.808], [0.788, 8.788, 22.29], [4.116, 0.42, 16.087], [9.134, 10.013, 16.308], [2.538, 2.419, 21.993], [9.538, 7.673, 21.998], [7.787, 8.787, 22.289], [9.536, 10.2, 21.808], [4.365, 2.608, 18.26], [6.036, 7.673, 21.997], [2.536, 10.2, 21.806], [9.536, 6.194, 23.38], [9.536, 0.952, 23.389], [2.537, 6.195, 23.38], [9.099, 1.502, 19.655], [7.918, 7.204, 17.285], [0.787, 2.096, 23.805], [9.397, 10.066, 19.54], [6.036, 0.948, 23.387], [4.589, 9.705, 17.548], [7.706, 4.869, 13.876], [2.54, 10.304, 15.123], [4.421, 8.775, 19.993], [0.481, 8.884, 19.985], [10.472, 8.911, 15.238], [7.642, 6.076, 19.05], [9.536, 2.421, 21.995], [4.291, 10.152, 23.762], [7.777, 0.268, 17.759], [4.288, 4.899, 23.75], [4.322, 3.712, 20.154], [0.708, 3.111, 16.185], [0.934, 3.961, 20.076], [2.675, 5.018, 19.684], [9.538, 4.948, 21.793], [6.035, 2.42, 21.994], [7.786, 3.535, 22.276], [2.538, 7.674, 21.998], [2.827, 1.231, 17.827], [7.628, 2.174, 18.551], [2.537, 0.95, 23.388], [5.777, 1.289, 19.104], [0.787, 7.34, 23.809], [2.131, 6.813, 19.071], [8.222, 5.68, 15.903], [1.001, 2.177, 17.956], [5.393, 0.457, 13.025], [1.97, 2.453, 12.364], [0.648, 7.797, 18.451], [1.869, 8.34, 15.26], [1.06, 6.164, 15.598], [8.647, 0.429, 14.61], [8.247, 9.466, 11.507], [3.974, 5.046, 15.348], [0.904, 5.92, 13.004], [6.214, 7.956, 18.037], [4.65, 2.328, 16.326], [7.823, 8.502, 15.719], [3.973, 6.904, 16.255], [7.587, 8.684, 13.482], [9.435, 4.909, 19.461], [5.513, 0.053, 14.727], [7.733, 9.14, 20.129], [9.883, 4.837, 14.016], [10.493, 0.383, 17.577], [7.969, 6.807, 13.046]]}, "structure_after_r2SCAN": {"cell_angstrom": [10.5, 10.5, 29.0], "elements": "O Si Si O Si Si O O O O O O O O Si Si O Si O O Si O Si O O O O O O O O O Si Si Si Si O Si O O O O O O O O O Si Si Si O O Si O Si Si Si O O Si O Si O O O O O O O O Si O O O O Hf O Hf Hf O O Hf O O Hf O O O O O O O O O Hf O O O O Hf Hf O Hf Hf Hf O O Hf O Hf O O Hf Hf Hf O Hf O Hf Hf O Hf O O O O O O O O O O O O Hf O O Hf O O Hf Hf O O O O Po Ga O Ga Po O O O Po Po O O O O Po Po O O O O O", "tags": "00111101010010011110101010000111100000111001111110000100010111100000100121211221211121122222111212121221122221222221121211111112212111122221121211111111111111111111111", "positions_angstrom": [[3.792, 8.636, 7.577], [7.759, 6.128, 5.844], [9.839, 1.144, 9.334], [5.554, 9.062, 12.345], [0.06, 8.688, 8.856], [2.06, 9.532, 10.963], [2.529, 9.743, 5.648], [3.874, 5.232, 9.722], [0.84, 8.974, 7.451], [9.656, 7.355, 8.906], [9.82, 1.981, 7.98], [0.315, 0.647, 5.96], [1.079, 8.574, 10.113], [5.934, 2.507, 5.554], [5.158, 8.145, 8.318], [7.641, 0.347, 11.033], [7.826, 3.927, 11.971], [3.182, 1.14, 9.001], [3.127, 2.427, 9.99], [5.305, 6.587, 7.936], [0.766, 1.481, 11.892], [7.894, 6.068, 7.455], [4.759, 5.229, 11.068], [7.062, 10.428, 5.508], [6.548, 2.987, 9.695], [6.581, 5.103, 5.396], [7.075, 1.338, 7.706], [5.059, 8.904, 5.271], [7.426, 7.683, 5.435], [5.019, 8.302, 9.906], [3.046, 8.554, 11.794], [6.298, 0.41, 10.114], [7.408, 4.198, 10.44], [0.003, 4.905, 5.983], [1.467, 10.311, 6.733], [2.9, 5.617, 5.777], [6.392, 8.9, 7.576], [5.436, 4.038, 5.861], [4.309, 3.894, 11.862], [4.608, 6.594, 11.928], [7.257, 1.099, 12.512], [0.161, 3.307, 5.83], [8.515, 2.015, 5.657], [6.277, 5.35, 10.553], [1.248, 10.421, 12.044], [8.585, 1.421, 10.301], [0.574, 1.591, 10.27], [8.544, 1.583, 13.575], [6.111, 1.593, 8.966], [7.073, 1.446, 6.087], [10.377, 5.223, 7.582], [4.625, 1.343, 8.285], [3.629, 8.592, 5.941], [8.647, 4.848, 9.592], [6.535, 8.962, 5.937], [9.963, 1.967, 6.36], [4.356, 5.309, 8.201], [2.268, 8.303, 17.078], [9.2, 5.596, 5.262], [3.411, 2.567, 11.589], [3.026, 10.356, 9.974], [4.573, 8.125, 11.442], [9.713, 10.056, 9.043], [1.372, 5.433, 5.309], [4.016, 4.548, 5.19], [2.956, 5.472, 7.403], [5.168, 4.098, 7.477], [2.117, 0.875, 7.806], [9.909, 1.751, 12.712], [3.246, 7.139, 5.369], [9.157, 5.873, 8.435], [4.255, 1.33, 12.166], [4.587, 7.044, 23.58], [9.428, 3.342, 17.567], [1.09, 9.859, 23.535], [6.269, 9.49, 19.069], [9.698, 8.348, 17.674], [1.089, 3.239, 22.045], [4.59, 8.49, 22.058], [2.871, 5.331, 13.577], [6.341, 4.654, 21.563], [10.383, 4.693, 15.897], [3.143, 3.725, 17.774], [8.113, 2.828, 14.462], [4.588, 3.238, 22.047], [1.037, 4.784, 11.204], [4.806, 5.834, 18.98], [6.341, 9.904, 21.573], [1.088, 4.604, 23.52], [8.086, 9.858, 23.534], [8.091, 4.605, 23.52], [2.839, 4.653, 21.564], [7.976, 3.339, 19.935], [5.824, 4.921, 14.297], [4.202, 7.54, 17.998], [8.086, 1.8, 23.576], [10.386, 5.937, 17.723], [8.086, 7.045, 23.579], [6.432, 3.497, 17.885], [6.338, 5.9, 23.15], [6.367, 4.737, 19.474], [4.587, 1.798, 23.578], [1.089, 8.492, 22.06], [4.343, 0.171, 15.965], [9.448, 9.79, 16.087], [2.839, 2.124, 21.763], [9.839, 7.378, 21.768], [8.089, 8.492, 22.059], [9.837, 9.904, 21.578], [4.694, 2.385, 18.032], [6.338, 7.377, 21.767], [2.838, 9.905, 21.576], [9.838, 5.899, 23.15], [9.837, 0.657, 23.159], [2.838, 5.9, 23.15], [9.489, 1.283, 19.378], [8.19, 6.991, 17.182], [1.089, 1.801, 23.575], [9.704, 9.821, 19.334], [6.338, 0.653, 23.157], [4.875, 9.44, 17.381], [7.774, 4.757, 13.825], [2.872, 10.032, 14.886], [4.707, 8.52, 19.801], [0.782, 8.624, 19.76], [10.761, 8.78, 14.932], [7.961, 5.835, 18.94], [9.838, 2.125, 21.764], [4.593, 9.856, 23.532], [8.122, 0.004, 17.592], [4.59, 4.604, 23.52], [4.627, 3.433, 19.922], [1.075, 2.998, 15.962], [1.228, 3.712, 19.804], [3.003, 4.772, 19.47], [9.839, 4.653, 21.563], [6.337, 2.125, 21.764], [8.087, 3.24, 22.046], [2.839, 7.379, 21.768], [3.123, 1.014, 17.643], [7.959, 1.935, 18.31], [2.838, 0.655, 23.158], [6.091, 1.044, 18.865], [1.089, 7.045, 23.579], [2.436, 6.556, 18.847], [8.412, 5.48, 15.824], [1.293, 1.984, 17.697], [5.435, 0.373, 12.995], [1.968, 2.467, 12.352], [0.953, 7.53, 18.24], [2.112, 8.093, 15.058], [1.19, 6.061, 15.5], [8.747, 0.261, 14.48], [8.231, 9.434, 11.515], [4.02, 4.771, 15.169], [0.957, 5.787, 12.787], [6.47, 7.696, 17.864], [4.908, 2.089, 16.078], [8.086, 8.298, 15.574], [4.189, 6.552, 16.112], [7.554, 8.605, 13.477], [9.737, 4.591, 19.285], [5.814, -0.202, 14.633], [8.046, 8.876, 19.893], [10.011, 4.704, 13.861], [10.83, 0.22, 17.252], [7.912, 6.711, 13.071]]}, "run_times": ["melt and quench of 2 cells with the learned potential PET-MAD, 64 runs (167 atoms): 2,151 to 11,276 s each on 4 vCPUs (AMD EPYC, Intel Xeon).", "r²SCAN relaxation, 127 runs (167 atoms): 520 to 3,984 s each on 16 vCPUs (AMD EPYC, Intel Xeon).", "HSE06 single point, 4 runs (167 atoms): 663 to 1,108 s each on 16 vCPUs (AMD EPYC, Intel Xeon)."]}